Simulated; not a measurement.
{"formula": "K2SnI2Br2", "space_group": "C2/m", "property": "refractive index and optical absorption", "method": {"name": "r²SCAN+rVV10 by independent particles, moved to HSE06's gap, without excitons, local fields, phonons or spin–orbit coupling", "program": "dft", "known_error": "In our tests on 54 crystals with direct gaps over 1.2 eV, it missed the refractive index measured below the gap by 3% on average, while Abbe numbers were about a quarter too high, and absorption near the edge was often only half the measured."}, "notes": ["If p, d or f levels of I form a band edge, spin–orbit coupling mixes them, which can shrink the spread between polarisations.", "The onsets share the error of HSE06's gap. In our tests on 31 oxides and halides of Zn, Cd, Ga, In, Ge, Sn or Sb, HSE06's gap was nearly always narrower than the measured one, by 0.55 eV on average.", "If this is a halide perovskite, its gap with the coupling is far too narrow: in our tests by 0.5 eV with germanium, and in static cubic cells by 1.1 to 2.1 with tin and 1.5 with lead.", "Coordinates of k are in the reciprocal axes of the conventional cell.", "The remaining notes are on the crystal's structure and ground state.", "The gap of a halide in r²SCAN+rVV10 is typically 25 to 35% too narrow, by our tests."], "caution": "Some of these results are doubtful; see the notes after them.", "values": {"refractive_index_at_long_wavelengths": 2.04, "electronic_permittivity": 4.17, "refractive_index_at_589_nm": 2.17, "refractive_index_at_589_nm_by_polarisation": {"nearly perpendicular to the bc plane": 2.04, "along b": 2.23, "at 4° from c": 2.24}, "birefringence_at_long_wavelengths": 0.125, "birefringence_at_589_nm": 0.196, "abbe_number": 9.3, "onset_of_direct_absorption_at_1_per_μm_eV": 2.94, "onset_above_band_gap_eV": 0.16, "onset_of_direct_absorption_at_10_per_μm_eV": 3.59, "direct_absorption_at_589_nm_per_μm": 0, "efficiency_of_an_ideal_solar_cell_0.5_μm_thick_by_direct_absorption_percent": 4.9}, "structure": {"cell": {"a": 16.431, "b": 4.527, "c": 8.382, "beta": 117.94}, "sites": [["K", "4i", 0.1519, 0, 0.5971], ["Sn", "2a", 0, 0, 0], ["I", "4i", 0.4723, 0, 0.2417], ["Br", "4i", 0.1957, 0, 0.2524]], "relaxed_in": "r²SCAN+rVV10", "starting_structure": "a calculated one from the Alexandria database"}, "ground_state": {"method": "r²SCAN+rVV10", "program": "dft", "energy_above_hull_meV_per_atom": 49, "magnetic_order": "none"}, "notes_on_the_results": {"notes": ["Every transition is moved up by 0.39 eV, which makes the least direct gap 2.94 eV, as in HSE06. The band gap in HSE06 is 2.78 eV, and without phonons nothing is absorbed between the two.", "The transition across r²SCAN+rVV10's least direct gap, at the zone-boundary point k = (1, 0, −0.5), is allowed: its Kane energy 2|p|²/m is 1.36 eV, as a mean over polarisations.", "Some polarisation reaches 1 per μm at 2.94 eV, and at 3.68 eV all of them do, a spread of 0.74 eV. The first polarisation lies at 7° from c and the last nearly perpendicular to the bc plane, 89° apart.", "Up to 10 eV, the mean ε₂, smoothed by 0.1 eV, has peaks of 5.1 at 3.9 eV, 6.9 at 4.7 eV, 4.8 at 5.7 eV and 3.9 at 8.3 eV.", "Sunlight (AM1.5G) offers 3.3 mA/cm² above the band gap of 2.78 eV, of which a film 500 nm thick on a mirror, with no reflection at its front, absorbs 2.2 by direct transitions. With only the radiative loss of a perfect absorber with that gap, a film's efficiency would be 4.9%.", "Spin–orbit coupling, which is left out, narrows the least direct gap by 0.12 eV, and may move the onsets by as much."]}, "run_times": {"this_property": ["HSE06 single point with band energies (7 atoms, 45 k-points, bands at 5 k-points): 22 s on 16 vCPUs (Intel Xeon).", "r²SCAN+rVV10 single point with independent-particle optics (7 atoms, 72 k-points, 36-point k-mesh for the optics, 87 bands, k·p interpolation between the k-points): 85 s on 4 vCPUs (Intel Xeon).", "r²SCAN+rVV10 single point with independent-particle optics (7 atoms, 72 k-points, 1 k-point for the optics, 19 empty bands): 48 s on 4 vCPUs (Intel Xeon).", "Together these used 15 vCPU-minutes."]}}